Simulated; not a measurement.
{"formula": "SrTaO2N", "space_group": "Ama2", "property": "orbital make-up of the electronic states", "method": {"name": "r²SCAN, with Löwdin's projections of the states", "program": "our DFT code", "known_error": "In our tests on 61 crystals, our DFT code and VASP agreed within 0.05 eV on a centre and 1 point on a share nine times in ten, but another choice of orbitals often changes a share by 10 to 60% of itself, and typically moves a centre by 0.1 eV, or by 0.3 for an early metal's d and 0.7 for a metal's p."}, "notes": ["Our DFT code projects the states on free atoms' orbitals, made orthogonal by Löwdin's method, and our own script averages over energy, so counts and shares are approximate.", "A shell's centre is the mean energy of the middle 80% of its filled states, over all its element's atoms, and its marks are the means around their 10% and 90% points. Its count includes its share of the bonds, so a formally empty shell has one too.", "What a shell has below the lowest energy that is counted, as in the 2s bands of N, O and F, is left out, so its count can be short.", "Energies are from the valence-band top, and states are counted down to −12 eV. A shell may have gaps between its marks, so its centre is a mean and needn't be a level. Weight in a distant band can pull a mark far out, and the centre too.", "The shares of the highest filled and the lowest empty state are means over any states that are degenerate with them. Those within 0.3 eV can differ, since a flatter band nearby can outweigh that state.", "The rest of the states lies in shells that aren't named, such as most elements' outer s, or in no orbital, as between the atoms. Most metals' empty p shells aren't projected on, so their neighbours' counts and shares take in part of that weight.", "The empty d shell of Sr is projected on for the shares, and not for the counts.", "The d shell of Sr is wide enough to take in part of the neighbours' states, so its weight in the filled states can be too high.", "These states are calculated without spin–orbit coupling, which would split Ta 5d.", "The remaining notes are on the crystal's structure and ground state.", "The gap in r²SCAN is typically 20 to 30% too narrow, by our tests.", "With spin–orbit coupling a gap in r²SCAN is usually too narrow, so it needn't be nearer the real one than the gap without."], "values": {"filled_shells": {"Ta 5d": {"electrons_per_atom": 2.5, "centre_eV": -4.32, "lower_mark_eV": -5.9, "upper_mark_eV": -1.9}, "O 2p": {"electrons_per_atom": 5.1, "centre_eV": -3.71, "lower_mark_eV": -5.7, "upper_mark_eV": -1.7}, "N 2p": {"electrons_per_atom": 4.3, "centre_eV": -2.36, "lower_mark_eV": -4.8, "upper_mark_eV": -0.8}}, "shares_within_0.3_eV_of_the_valence_band_top_percent": {"N 2p": 73, "O 2p": 17, "Sr 4d": 5, "Ta 5d": 3, "the rest": 2}, "shares_within_0.3_eV_of_the_conduction_band_bottom_percent": {"Ta 5d": 89, "Sr 4d": 5, "O 2p": 4, "N 2p": 2, "the rest": 1}, "shares_of_the_highest_filled_state_percent": {"N 2p": 76, "O 2p": 17, "Sr 4d": 6, "Ta 5d": 1, "the rest": 1}, "shares_of_the_lowest_empty_state_percent": {"Ta 5d": 86, "Sr 4d": 6, "N 2p": 4, "O 2p": 4, "the rest": 1}}, "structure": {"cell": {"a": 8.034, "b": 8.161, "c": 7.97}, "sites": [["Sr", "4b", 0.25, 0.0016, 0], ["Sr", "4b", 0.25, 0.0029, 0.4896], ["Ta", "8c", 0.008, 0.2586, 0.247], ["O", "4a", 0, 0, 0.2614], ["O", "4b", 0.25, 0.2583, 0.7912], ["O", "8c", 0.0375, 0.2571, 0.5025], ["N", "4a", 0, 0, 0.747], ["N", "4b", 0.25, 0.2445, 0.2176]], "relaxed_in": "r²SCAN", "starting_structure": "a calculated one from the Materials Project"}, "ground_state": {"method": "r²SCAN", "program": "our DFT code", "energy_above_hull_meV_per_atom": 0, "magnetic_order": "none"}, "notes_on_the_results": {"notes": ["The remaining notes are on the crystal's structure and ground state.", "The crystal's relaxation began in space group Pm with 20 atoms in the primitive cell, and ended within 0.03 Å of the higher symmetry of space group Ama2."]}, "run_times": {"this_property": ["Our DFT code, r²SCAN single point with density of states, 2 runs (20 atoms, 75 k-points, 700-point k-mesh for the density of states): 2.3 to 2.6 min each on 16 vCPUs (Intel Xeon).", "Of these, the runs added for the analysis of the shells (methods run: r²SCAN) used 37 vCPU-minutes.", "Of these, the runs added for the analysis of the band edges (methods run: r²SCAN) used 41 vCPU-minutes.", "A calculation may also rest on runs that weren't added for it."]}}